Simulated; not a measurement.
{"formula": "GdFe2", "space_group": "Fd-3m", "property": "relaxed structure and ground state", "method": {"name": "revPBE", "program": "dft", "in_general": "The crystal is relaxed with density functional theory in a plane-wave PAW code, using revPBE, a GGA functional, with spin. DFT starts from a learned potential's guess (PET-MAD or PET-OMat) where that lies near the starting structure, and from the starting structure too where the guess goes far. A few collinear magnetic orders are tried wherever a moment survives, and the relaxation keeps the starting symmetry unless such an order lowers it. All this is at 0 K, for perfectly ordered crystals, without zero-point energy, spin–orbit coupling, a Hubbard U or long-range dispersion forces."}, "values": {"volume_Å3_per_atom": 16.85, "density_g_per_cm3": 8.83, "formation_energy_eV_per_atom": -0.065, "band_gap_eV": 0.0, "magnetic_order": "ferrimagnetic", "net_spin_moment_μB_per_formula_unit": 3.41, "largest_atomic_spin_moment_μB": 7.37}, "structure": {"origin_choice": 2, "cell": {"a": 7.395}, "sites": [["Gd", "8a", 0.125, 0.125, 0.125], ["Fe", "16d", 0.5, 0.5, 0.5]], "relaxed_in": "revPBE", "starting_structure": "a calculated one from the Materials Project", "before_relaxation": {"space_group": "Fd-3m", "origin_choice": 2, "cell": {"a": 7.38}, "sites": [["Gd", "8a", 0.125, 0.125, 0.125], ["Fe", "16d", 0.5, 0.5, 0.5]]}}, "notes_on_the_results": {"notes": ["Relaxed GdFe₂: space group Fd-3m, 6 atoms in the primitive cell, 16.85 Å³ per atom, 8.83 g/cm³", "Neighbours: Gd has 12 Fe at 3.07 Å and 4 Gd at 3.20 Å. Fe has 6 Fe at 2.61 Å and 6 Gd at 3.07 Å [icosahedron].", "Formation energy: −0.065 eV per atom, from ferromagnetic hcp Gd (space group P6_3/mmc) and ferromagnetic bcc Fe (space group Im-3m).", "Magnetism: ferrimagnetic, with a net moment of 3.41 μB per formula unit (μ₀M = 0.786 T). Spins are parallel out to 2.61 Å, and opposed in all of the Fe–Gd pairs at 3.07 Å and in none of the Gd–Gd pairs at 3.20 Å. The moments within atomic spheres, whose radii are about 0.4 of each atom's shortest bond and so grow with it, are Gd 7.37, Fe −2.29 μB.", "This is the lowest state found from 18 collinear starts. On the structure relaxed from parallel spins, rougher runs with fewer k-points give the states these energies in meV per Gd or Fe atom, by the share of pairs that are opposed: this order (none of Fe–Fe at 2.61 Å, none of Gd–Gd at 3.19 Å and all of Fe–Gd at 3.06 Å), −96; none of Fe–Fe at 2.61 Å, all of Gd–Gd at 3.19 Å and half of Fe–Gd at 3.06 Å, −44; 1/4 of Fe–Fe at 2.61 Å, 3/4 of Gd–Gd at 3.19 Å and 5/8 of Fe–Gd at 3.06 Å, −7.3; parallel, 0. With each relaxed and with the full k-points, this state lies 98 meV per Gd or Fe atom below parallel spins. The list leaves out further states, from +18.2 up.", "Band gap (revPBE): none, so it is a metal. The density of states at the Fermi level, averaged over about 0.1 eV, is 1.19 per eV per atom. Its spin polarisation is 49%, in favour of the majority spin."]}, "run_times": {"this_calculation": ["revPBE single point, 20 runs (spin-polarised): from 4 s (6 atoms, 7×7×7 k-mesh, light settings) to 34 s (12 atoms, 256 k-points, light settings) on 4 vCPUs (AMD EPYC), summing to 4.0 min.", "revPBE single point, 2 runs (12 atoms, 216 k-points, spin-polarised, light settings): 11 to 18 s each on 16 vCPUs.", "revPBE relaxation, 3 runs (6 atoms, spin-polarised): from 6 s (7×7×7 k-mesh, 4 steps) to 17 s (432 k-points, 6 steps) on 4 vCPUs (AMD EPYC), summing to 32 s.", "revPBE relaxation (12 atoms, 245 k-points, spin-polarised, 7 steps): 72 s on 16 vCPUs (Intel Xeon).", "revPBE single point, 3 runs (6 atoms, 7×7×7 k-mesh, spin-polarised, light settings): 33 s to 2.3 min each on 4 vCPUs (AMD EPYC), summing to 3.7 min.", "revPBE single point with band energies (6 atoms, 1,024 k-points, bands at 83 k-points, spin-polarised): 10 s on 4 vCPUs (AMD EPYC).", "Together these used 61 vCPU-minutes."]}}